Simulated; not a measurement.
{"formula": "In3AsP2", "space_group": "Cc", "property": "surface energy and band edges", "of": {"face": "(0 1 0)", "termination": "In2AsP, with In2P2 at 2.09 Å beneath it as cut"}, "method": {"name": "r²SCAN+rVV10 on a slab, with HSE06 for the band edges that are marked so", "program": "dft", "known_error": "In our tests on ten faces, ionisation energies were on average 0.4 eV off in HSE06 and 0.8 in r²SCAN, and up to 1.1 and 1.7 too low (MgO), and seven faces' affinities 0.3 and 0.4 eV off on average, and up to 0.9 and 1.2; the surface energy is untested."}, "notes": ["The cut breaks 4.0 In–As (2.63 Å) and 4.0 In–P (2.56 Å) bonds per nm², for the two new faces together.", "The slab is bare and stoichiometric. A learned potential (PET-OMat) chose its cut and starting positions, from which r²SCAN+rVV10 relaxed it, with its middle held. A reconstruction may have been missed."], "caution": "The crystal's structure or ground state is in some doubt; see the notes after the results.", "structure": {"cell": {"a": 7.286, "b": 12.624, "c": 7.284, "beta": 109.45}, "sites": [["In", "4a", 0, 0.083, 0], ["In", "4a", 0.0097, 0.2459, 0.5008], ["In", "4a", 0.0118, 0.4124, 0.0086], ["As", "4a", 0.3821, 0.0842, 0.1275], ["P", "4a", 0.3819, 0.2517, 0.6285], ["P", "4a", 0.3825, 0.417, 0.1282]], "relaxed_in": "r²SCAN+rVV10", "starting_structure": "a calculated one from the Alexandria database", "slab": {"atoms": 36, "thickness_A": 18.9, "surface_cell": {"a": 7.28, "b": 7.29, "gamma": 109.4}}}, "values": {"surface_energy_J_per_m2": 0.77, "ionisation_energy_eV": 5.3, "electron_affinity_eV": 4.56, "ionisation_energy_hse06_eV": 5.46, "electron_affinity_hse06_eV": 4.38, "gap_at_face_eV": 0.74, "tensile_surface_stress_averaged_over_directions_N_per_m": 0.6, "outer_atoms_move_out_from_slab_middle_A": {"In": -0.45, "As": 0.29, "P": 0.21}}, "ground_state": {"method": "r²SCAN+rVV10", "program": "dft", "energy_above_hull_meV_per_atom": 2, "magnetic_order": "none"}, "notes_on_the_results": {"notes": ["The remaining notes are on the crystal's structure and ground state.", "At its size, the gap in r²SCAN+rVV10 is typically 20 to 40% too narrow, by our tests, and can be under half the real one."]}, "run_times": {"this_property": ["The learned potential PET-OMat, first guess at the structure, which DFT may not use (12 atoms): 8 s on 4 vCPUs (AMD EPYC).", "The learned potential PET-OMat, screening and relaxations of candidate slabs, 5 runs (at most 128 atoms): from 47 s (1 face) to 4.8 min (15 faces) on 16 vCPUs (AMD EPYC), summing to 9.2 min.", "r²SCAN+rVV10 relaxation in a fixed cell, 4 runs (cell with vacuum): from 29 s (24 atoms, 16 k-points, 4 steps) to 2.8 min (96 atoms, 4 k-points, 4 steps) on 16 vCPUs (AMD EPYC), summing to 5.5 min.", "r²SCAN+rVV10 single point, 25 runs: from 16 s (12 atoms, 112 k-points) to 4.2 min (72 atoms, 32 k-points, cell with vacuum) on 16 vCPUs (AMD EPYC), summing to 33 min.", "r²SCAN+rVV10 single point, 4 runs: from 19 s (12 atoms, 80 k-points) to 83 s (24 atoms, 9 k-points, cell with vacuum) on 4 vCPUs, summing to 2.8 min.", "r²SCAN+rVV10 single point with band energies, 2 runs (cell with vacuum): 64 s (36 atoms, 16 k-points, bands at 20 k-points) and 3.7 min (96 atoms, 9 k-points, bands at 12 k-points) on 16 vCPUs (AMD EPYC).", "r²SCAN+rVV10 single point with band energies, 2 runs (12 atoms, bands at 1 k-point): 16 s (4×4×4 k-mesh) and 18 s (60 k-points) on 4 vCPUs (AMD EPYC).", "HSE06 single point (12 atoms, 60 k-points): 45 s on 16 vCPUs (AMD EPYC).", "HSE06 single point (24 atoms, 9 k-points, cell with vacuum): 5.5 min on 16 vCPUs (AMD EPYC).", "HSE06 single point (60 atoms, 4 k-points, cell with vacuum): 36 min on 32 vCPUs (AMD EPYC).", "Together these used 35 vCPU-hours.", "These runs were for 8 cuts of its faces together."]}}